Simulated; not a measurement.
{"formula": "CeCmV2O8", "space_group": "I-4m2", "property": "magnetocrystalline anisotropy and orbital moments", "method": {"name": "r²SCAN with spin–orbit coupling", "program": "dft", "known_error": "Our tests hardly cover such a crystal, and so don't give its error."}, "notes": ["These values belong to the calculated collinear order, which may well not be the real one, and another order would have others.", "The finest k-mesh has 729 points, with a smearing of 0.1 eV.", "An element's sites are numbered as they come in the structure.", "The remaining notes are on the crystal's structure and ground state.", "Nearly all the compounds of Cm from which the hull is built are copies of like elements' compounds, so a missing competing phase is likelier than usual.", "In our tests on UO₂, CeO₂ and CeF₃, the gap in r²SCAN+U was about 1 to 3 eV too narrow (against the measured gaps in Chen and Kaltsoyannis, J. Phys. Chem. C 126, 11426, 2022; Lukens et al., Chemical Science, 2023; and Itoh et al., Journal of Luminescence, 2009).", "r²SCAN+U can choose the wrong magnetic order, or give one to a crystal that really has none."], "caution": "Some of these results are doubtful; see the notes after them.", "values": {"anisotropy_constant_MJ_per_m3": null}, "structure": {"cell": {"a": 7.346, "c": 6.464}, "sites": [["Ce", "2a", 0, 0, 0], ["Cm", "2c", 0, 0.5, 0.25], ["V", "2b", 0, 0, 0.5], ["V", "2d", 0, 0.5, 0.75], ["O", "8i", 0.1809, 0, 0.6673], ["O", "8i", 0.3214, 0, 0.0801]], "relaxed_in": "r²SCAN+U (U = 1 eV on Ce and 1 eV on V)", "starting_structure": "a guess, made by putting other elements into another crystal's structure, with its cell estimated from like compounds, by learned potentials and a fit to DFT's volumes"}, "ground_state": {"method": "r²SCAN+U", "program": "dft", "energy_above_hull_meV_per_atom": 2, "magnetic_order": "ferromagnetic", "kind_of_order_is_decided_in_this_method": false}, "notes_on_the_results": {"notes": ["None of the figures below is given as a value, since r²SCAN loses the gap that the crystal has in its ground state.", "The anisotropy is from self-consistent runs with spin–orbit coupling, which is too strong in a 5f shell for second variation. In r²SCAN, without the coupling, the spin moments within atomic spheres are Ce 0.86, Cm 6.47, V1 0.07, V2 0.04 μB. This calculation leaves out the U, so its moments and gap differ from the ground state's. The magnetic atoms are taken to be those of Ce and Cm.", "The spins come out lying in the plane at right angles to c. Along c they cost 83.26 meV per magnetic atom more, so K = −152.96 MJ/m³, to within about 0.04 from the k-points.", "The remaining notes are on the crystal's structure and ground state.", "The magnetic order is undecided, since the lowest states are too close to rank with confidence.", "The gap depends on the order: in r²SCAN+U and on the same k-points, another state, with opposed spins and no net moment, has a gap that is 0.09 eV wider."]}, "run_times": {"this_property": ["r²SCAN single point with force-theorem magnetic anisotropy, 2 runs (12 atoms, spin-polarised): 98 s (5×5×5 k-mesh) and 3.2 min (6×6×6 k-mesh) on 4 vCPUs (Intel Xeon).", "pymatgen, Ewald sums of magnetic dipoles: 2 s on 4 vCPUs (Intel Xeon).", "r²SCAN+SOC single point, 6 runs (12 atoms): from 2.0 min (6×6×6 k-mesh) to 14 min (9×9×9 k-mesh) on 16 vCPUs (Intel Xeon), summing to 40 min.", "Together these used 11 vCPU-hours."]}}